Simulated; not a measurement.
{"formula": "FeAl2F9", "space_group": "P-3m1", "property": "band gap and magnetic moments under pressure", "method": {"name": "r²SCAN+U (U = 2.5 eV on Fe), from cells of slightly less and more volume with the shape and atoms relaxed, at 0 K", "program": "dft", "known_error": "In our tests of r²SCAN on nine mostly stiff crystals without moments, the gap's dE/d ln V was on average 1.0 eV from the measured one and its dE/dP 7 meV per GPa, though a soft crystal's error per GPa can be many times that, and those tests say nothing of a magnet's slopes."}, "notes": ["The remaining notes are on the crystal's structure and ground state.", "In our tests on five chlorides and bromides, the gap in r²SCAN with a U was up to 1.5 eV too narrow. We have tested no fluoride, whose gap may be several eV too narrow.", "r²SCAN+U can choose the wrong magnetic order, or give one to a crystal that really has none."], "caution": "Some of these results are doubtful; see the notes after them.", "structure": {"cell": {"a": 5.204, "c": 6.405}, "sites": [["Fe", "1a", 0, 0, 0], ["Al", "2d", "1/3", "2/3", 0.3423], ["F", "3f", 0.5, 0, 0.5], ["F", "6i", 0.1721, 0.8279, 0.1773]], "relaxed_in": "r²SCAN+U (U = 2.5 eV on Fe)", "starting_structure": "a calculated one, made by putting other elements into a structure from the Materials Project or the Crystallography Open Database and relaxing it with the learned potential PET-OMat"}, "values": {"gap_slope_with_pressure_meV_per_GPa": null, "gap_slope_with_log_volume_eV": null, "least_direct_gap_slope_with_log_volume_eV": null, "log_moment_slope_with_log_volume": 0.01, "hydrostatic_bulk_modulus_GPa": 128}, "ground_state": {"method": "r²SCAN+U", "program": "dft", "energy_above_hull_meV_per_atom": 25, "band_gap_eV": 4.24, "magnetic_order": "antiferromagnetic"}, "notes_on_the_results": {"notes": ["With 2% less and more volume (steps of 0.02 in ln V), and the shape and atoms relaxed, in the same magnetic order, the pressure changes by +2.67 and −2.46 GPa, which is a bulk modulus of 128 GPa. Each 1% of volume changes a by 0.34% and c by 0.32%.", "The r²SCAN+U gap changes by +88 meV when squeezed and by −108 meV when stretched. Those make no single slope. The squeezed side alone gives a dE/d ln V of −4.41 eV and the stretched side −5.42, and neither counts as a result.", "The least direct gap changes by +73 meV when squeezed and by −109 meV when stretched. Those make no single slope. The squeezed side alone gives a dE/d ln V of −3.67 eV and the stretched side −5.46, and neither counts as a result.", "The integral of the spin density's size, which is 0.42 μB per atom, changes by −0.01% when squeezed and by +0.01% when stretched, so d ln m/d ln V is 0.01."]}, "run_times": {"this_property": ["r²SCAN+U relaxation in a fixed cell, 7 runs (24 atoms, 135 k-points, spin-polarised): from 21 s to 31 s (both of those: 2 steps) on 16 vCPUs (AMD EPYC), summing to 3.0 min.", "r²SCAN+U single point with band energies, 3 runs (24 atoms, 135 k-points, spin-polarised): from 20 s (bands at 50 k-points) to 20 s (bands at 51 k-points) on 16 vCPUs (AMD EPYC), summing to 60 s.", "Together these used 64 vCPU-minutes."]}}